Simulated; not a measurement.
{"formula": "Sr(VO)2(PO4)2", "space_group": "Fdd2", "property": "orbital make-up of the electronic states", "method": {"name": "r²SCAN+U (U = 1 eV on V), with Löwdin's projections of the states", "program": "our DFT code", "known_error": "In our tests on eleven compounds of Cr to Ni, VASP's U, which acts on other orbitals than our DFT code's, gave the d states 1 to 9 points more of the valence edge, in one made the lowest empty state another band's, and moved the d states' centre up by up to 0.4 eV and the anion's p down by up to 0.6 in the five where those were compared, while another choice of orbitals often changes a share by 10 to 60% of itself."}, "notes": ["Our DFT code projects the states on free atoms' orbitals, made orthogonal by Löwdin's method, and our own script averages over energy, so counts and shares are approximate.", "A shell's centre is the mean energy of the middle 80% of its filled states, over all its element's atoms, and its marks are the means around their 10% and 90% points. Its count includes its share of the bonds, so a formally empty shell has one too.", "What a shell has below the lowest energy that is counted, as in the 2s bands of N, O and F, is left out, so its count can be short.", "Energies are from the valence-band top, and states are counted down to −12 eV. A shell may have gaps between its marks, so its centre is a mean and needn't be a level. Weight in a distant band can pull a mark far out, and the centre too.", "The U lowers the filled states of the shell that it acts on and raises the empty ones, so these figures depend on its size.", "The shares of the highest filled and the lowest empty state are means over any states that are degenerate with them. Those within 0.3 eV can differ, since a flatter band nearby can outweigh that state.", "The rest of the states lies in shells that aren't named, such as most elements' outer s, or in no orbital, as between the atoms. Most metals' empty p shells aren't projected on, so their neighbours' counts and shares take in part of that weight.", "The empty d shell of Sr is projected on for the shares, and not for the counts.", "The d shell of Sr is wide enough to take in part of the neighbours' states, so its weight in the filled states can be too high.", "The remaining notes are on the crystal's structure and ground state.", "r²SCAN+U can choose the wrong magnetic order, or give one to a crystal that really has none.", "A U can give moments to a compound with one d electron that really has none, as it does the metal SrVO₃, and VO₂, whose ions really pair."], "caution": "The crystal's structure or ground state is in some doubt; see the notes after the results.", "structure": {"cell": {"a": 11.893, "b": 15.986, "c": 7.257}, "sites": [["Sr", "8a", 0, 0, 0], ["V", "16b", 0.1108, 0.1185, 0.6051], ["P", "16b", 0.0002, 0.2094, 0.9948], ["O", "16b", 0.002, 0.0841, 0.4932], ["O", "16b", 0.0103, 0.1511, 0.8272], ["O", "16b", 0.0132, 0.3469, 0.6657], ["O", "16b", 0.103, 0.2324, 0.4849], ["O", "16b", 0.1056, 0.2654, 0.0053]], "relaxed_in": "r²SCAN+U (U = 1 eV on V)", "starting_structure": "a measured one from the Crystallography Open Database"}, "values": {"filled_shells": {"V 3d": {"electrons_per_atom": 3.0, "centre_eV": -3.14, "lower_mark_eV": -6.2, "upper_mark_eV": -0.2}, "P 3p": {"electrons_per_atom": 1.0, "centre_eV": -6.2, "lower_mark_eV": -7.0, "upper_mark_eV": -3.6}, "O 2p": {"electrons_per_atom": 5.0, "centre_eV": -3.78, "lower_mark_eV": -6.9, "upper_mark_eV": -1.7}}, "shares_within_0.3_eV_of_the_valence_band_top_percent": {"V 3d": 70, "O 2p": 28, "P 3p": 1, "Sr 4d": 1, "the rest": 2}, "shares_within_0.3_eV_of_the_conduction_band_bottom_percent": {"V 3d": 76, "O 2p": 21, "the rest": 2}, "shares_of_the_highest_filled_state_percent": {"V 3d": 66, "O 2p": 31, "the rest": 2}, "shares_of_the_lowest_empty_state_percent": {"V 3d": 77, "O 2p": 20, "P 3p": 1, "the rest": 2}, "other_spins_edge_below_the_valence_band_top_eV": 1.39, "other_spins_edge_above_the_conduction_band_bottom_eV": 0.83, "top_and_bottom_have_opposite_spins": false}, "ground_state": {"method": "r²SCAN+U", "program": "our DFT code", "energy_above_hull_meV_per_atom": 0, "magnetic_order": "ferromagnetic", "kind_of_order_is_decided_in_this_method": false}, "notes_on_the_results": {"notes": ["The remaining notes are on the crystal's structure and ground state.", "The magnetic order is undecided, since the lowest states are too close to rank with confidence.", "The gap depends on the order: in r²SCAN+U and on the same k-points, another state, with opposed spins and no net moment, has a gap that is 0.12 eV wider.", "The electrons with a U may settle in several states, and this is the lowest that a search found in this cell."]}, "run_times": {"this_property": ["Our DFT code, r²SCAN+U single point with density of states, 2 runs (30 atoms, 5×5×5 k-mesh, 10×10×10 k-mesh for the density of states, spin-polarised): 3.0 to 5.9 min each on 16 vCPUs (AMD EPYC).", "Of these, the runs added for the analysis of the shells used 49 vCPU-minutes.", "Of these, the runs added for the analysis of the band edges used 94 vCPU-minutes."]}}